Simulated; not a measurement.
{"formula": "ZnSnP2", "space_group": "P-4m2", "property": "relaxed structure and formation energy", "method": {"name": "r²SCAN", "program": "dft", "known_error": "On compounds other than oxides and halides in our tests, it missed measured formation enthalpies by 0.06 eV per atom and volumes by 1.6% on average. Its competing phases and elements may have used any of our builds. Put on one zero, their energies agreed within 0.13 meV per atom in nine of ten, but about one magnetic run in fifty ended in another state."}, "notes": ["A learned potential took the relaxation's first steps, and DFT finished it. No distortion of lower symmetry was looked for, except any that an order of spins or orbitals brings, so the crystal may be unstable against one.", "The values with spin–orbit coupling rest on a further run, with no atom moved. All the others leave it out.", "The hull is built from a list of measured and predicted phases of these elements, in the same method. Most of those were relaxed by a learned potential and then loosely by DFT, which in a few left the potential's cell as it was.", "The relaxed crystal is itself among the listed phases, one from the Materials Project."], "structure": {"cell": {"a": 4.004, "c": 5.634}, "sites": [["Zn", "1a", 0, 0, 0], ["Sn", "1c", 0.5, 0.5, 0.5], ["P", "2g", 0, 0.5, 0.2269]], "relaxed_in": "r²SCAN", "before_relaxation": {"source": "a calculated one from the Alexandria database", "space_group": "P-4m2", "cell": {"a": 4.04, "c": 5.677}, "sites": [["Zn", "1a", 0, 0, 0], ["Sn", "1c", 0.5, 0.5, 0.5], ["P", "2g", 0, 0.5, 0.2267]]}}, "values": {"formation_energy_eV_per_atom": -0.272, "energy_above_hull_meV_per_atom": 0, "cohesive_energy_eV_per_atom": 3.15, "band_gap_eV": 0.86, "gap_is_direct": false, "least_direct_gap_eV": 0.93, "density_g_per_cm3": 4.52, "volume_Å3_per_atom": 22.58, "magnetic_order": "none", "formation_energy_with_spin_orbit_eV_per_atom": -0.27, "band_gap_with_spin_orbit_eV": 0.84, "least_direct_gap_with_spin_orbit_eV": 0.91, "dimensions_of_bonding": 3, "is_polar": false, "nearest_neighbours_Å": {"Zn–P": 2.38, "Sn–P": 2.52}, "neighbours": {"Zn": "4 P at 2.38 Å [ZnP₄ tetrahedron, angles 107 to 115°]", "Sn": "4 P at 2.52 Å [SnP₄ tetrahedron, angles 105 to 112°]", "P": "2 Zn at 2.38 Å and 2 Sn at 2.52 Å"}, "shortest_distances_of_other_pairs_Å": {"Zn–Sn": 3.99}, "lowest_mixture_of_other_formulas": [{"formula": "ZnP2", "space_group": "P4_32_12", "share_of_atoms": 0.75, "formation_energy_eV_per_atom": -0.331, "structure_is_from": "the Materials Project"}, {"formula": "Sn", "share_of_atoms": 0.25}], "energy_above_that_mixture_meV_per_atom": -24}, "measured": ["Measured on ZnSnP2 (chalcopyrite, I-42d): band gap 1.45 eV (300 K, direct, undoped).", "Measured on ZnSnP2 (chalcopyrite, I-42d): band gap 1.64 eV (photoelectrochemical measurement).", "Measured on ZnSnP2 (chalcopyrite, I-42d): band gap 1.45 eV.", "Measured on ZnSnP2 (I-42d): band gap 1.45 eV (298 K).", "Measured on ZnSnP2 (I-42d): band gap 1.66 eV.", "Measured on ZnSnP2 (I-42d): band gap 1.68 eV.", "Measured on ZnSnP2 (chalcopyrite, I-42d): density 4.52 g/cm³ (298 K, X-ray).", "Measured on ZnSnP2 (chalcopyrite, I-42d): density 4.53 g/cm³ (from lattice constants).", "Measured on ZnSnP2 (chalcopyrite, I-42d): density 4.527 g/cm³ (X-ray).", "Measured on ZnSnP2 (I-42d): formation enthalpy -86.6 kJ/mol."], "notes_on_the_results": {"notes": ["Through its 4 P, Zn shares corners with 4 Zn (Zn–P–Zn 115°) and 8 Sn. Through its 4 P, Sn shares corners with 8 Zn and 4 Sn (Sn–P–Sn 105°).", "The formation energy is relative to hcp Zn, grey Sn and black P (measured enthalpies usually start from red P or else from white P, which lies higher).", "Another structure of this formula, one from the Materials Project in space group I-42d, lies 2 meV per atom below the crystal, which counts as a tie, and has nearly the same volume.", "No moments survive from a start with parallel spins.", "The band gap is indirect, from Γ to R. The least direct gap lies at Γ.", "At its size, the gap in r²SCAN is typically 20 to 40% too narrow, by our tests, and can be under half the real one."]}, "run_times": {"relaxation_and_ground_state": ["The learned potential PET-MAD, first guess at the structure, which DFT may not use (4 atoms): 12 s on 4 vCPUs (AMD EPYC).", "r²SCAN single point, 4 runs (4 atoms): from 3 s (150 k-points) to 7 s (512 k-points) on 4 vCPUs (AMD EPYC), summing to 22 s.", "r²SCAN relaxation (4 atoms, 245 k-points, 5 steps): 8 s on 4 vCPUs (AMD EPYC).", "r²SCAN single point with band energies, 3 runs (4 atoms, 256 k-points): from 3 s (bands at 8 k-points) to 10 s (bands at 144 k-points) on 4 vCPUs (AMD EPYC), summing to 17 s.", "r²SCAN+SOC single point with band energies (4 atoms, 150 k-points, bands at 10 k-points): 9 s on 4 vCPUs (AMD EPYC).", "Together these used 4.5 vCPU-minutes."]}}